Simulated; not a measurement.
{"material": "amorphous As₂₆Ge₂₁Te₄₃Se₁₀", "nominal_atomic_percent": {"As": 26.0, "Ge": 21.0, "Se": 10.0, "Te": 43.0}, "how_its_cells_were_made": "A learned potential (a NEP) cooled 6 melts of about 100 atoms (starting temperature 1200 K) at 0.7 K/ps, under 0.3 GPa, and another, PET-MAD, annealed them. VASP, in r²SCAN+rVV10 without spin, then relaxed each glass's atoms and volume at 0 K. The melts were cooled under a load, which was chosen to bring six trial glasses near their measured densities. So fast a quench leaves more disorder than a real glass has, and the composition may really crystallise or unmix.", "cells": 6, "density": {"method": "The volume that VASP's r²SCAN+rVV10 gave after the learned potential's quench.", "known_error": "It was about 4% under the measured density in 32 chalcogenide glasses and films.", "g_per_cm3": 5.17}, "thermal_conductivity": {"method": "Calculated by the harmonic theory of Allen and Feldman, in r²SCAN+rVV10 without spin, by our plane-wave PAW DFT code. That relaxed each cell's atoms again at its volume, to 0.003 eV/Å, and found its force constants by perturbation theory, at 300 eV and Γ. They were interpolated to 4×4×4 wavevectors, with the long-ranged forces of the Born charges. Those forces are left out in cells 1 and 4, where the filled and empty levels at that k-point, which may be a defect's, lie within 0.5 eV, and the levels there are smeared by 0.05 eV. A mode's diffusivity sums its couplings to the others by the heat flux, and we gave that sum's delta function a Gaussian's standard deviation of 0.33 to 0.34 meV, which is four spacings of the lower half of the modes. The modes have Bose–Einstein statistics, and the structure is frozen at every temperature. Anharmonicity, the long free paths of sound waves, any electrons' heat and a film's interfaces are left out.", "known_error": "It usually reads low, and it failed its check on changes. For about 35 chalcogenide glasses and films at room temperature, it gave a median of about 0.75 of the measured value, and 0.6 to 1.15 for eight in ten. Most bulk selenides read about 0.7, as did Ge₂Sb₂Te₅, the best-measured film, while one laboratory's films and two Te-rich glasses mostly read high. It followed the changes among bulk Ge–Ga–Se glasses, but among like tellurides it did worse than assuming none. Other temperatures are unchecked, and many such glasses soften or crystallise below 600 K.", "numerical_tests": "In tests on about ten chalcogenide cells, another k-point moved the value at 300 K by up to 4%, and the recommended 500 eV by about 1% at most. Leaving out the Born charges' forces lowered it by 2 to 6%. VASP's force constants, with our own sum, gave 7% more in one cell. Twice the atoms moved GeSe₂'s by −1 ± 3%.", "at_300_k_w_per_m_k": 0.136, "its_standard_error_over_the_cells": 0.003, "by_cell_at_300_k_w_per_m_k": {"1": 0.13, "2": 0.145, "3": 0.139, "4": 0.141, "5": 0.129, "6": 0.134}, "thermal_diffusivity_at_300_k_mm2_per_s": 0.107, "by_temperature_w_per_m_k": {"100 K": 0.127, "150 K": 0.132, "200 K": 0.135, "250 K": 0.136, "300 K": 0.136, "400 K": 0.137, "500 K": 0.137, "600 K": 0.137}}, "minimum_thermal_conductivity": {"method": "Cahill and Pohl's formula, for comparison, with the speeds of sound from Voigt's averages of VASP's r²SCAN+rVV10 elastic constants. For those a learned potential proposed how the ions follow a strain.", "known_error": "It reads high. For about 35 chalcogenides, the value at 300 K was a median 1.3 times the measured one, and 1.1 to 2.1 for eight in ten. Such cells' Young's moduli average about 14% under the measured ones, so the speeds are probably a little low.", "longitudinal_and_transverse_speeds_km_per_s": [2.35, 1.27], "at_300_k_w_per_m_k": 0.27, "at_high_temperature_w_per_m_k": 0.27}, "thermodynamics": {"method": "Our harmonic sums over the same r²SCAN+rVV10 modes of our DFT code, at constant volume.", "known_error": "They weren't checked against measurements. They leave out anharmonicity, expansion, the glass transition and the configurational entropy.", "heat_capacity_j_per_g_k": {"100 K": 0.19, "150 K": 0.221, "200 K": 0.234, "250 K": 0.242, "300 K": 0.246, "400 K": 0.25, "500 K": 0.252, "600 K": 0.253}, "vibrational_entropy_at_300_k_j_per_k_and_mole_of_atoms": 43.9, "zero_point_energy_mev_per_atom": 23.3}, "vibrations": {"method": "Our sums over the same harmonic r²SCAN+rVV10 modes and Allen–Feldman diffusivities of our DFT code, with the cells pooled. A participation ratio is 1 where all atoms share a mode's energy equally.", "known_error": "They weren't checked against measurements. In four cells of various glasses, VASP's wavenumbers agreed within about 5 cm⁻¹ (root mean square). So small a cell describes the lowest band poorly, and overstates a localised mode's participation ratio.", "columns": ["per cent of the modes", "their mean diffusivity in mm²/s", "per cent of the conductivity at 300 K", "their mean participation ratio at Γ", "per cent of the infrared intensity at Γ, by the Born charges of cells 2, 3, 5 and 6"], "by_wavenumber_per_cm": {"0 to 20": [2.4, 0.505, 11.8, 0.35, 0.4], "20 to 40": [9.6, 0.274, 25.6, 0.41, 2.3], "40 to 60": [13.4, 0.195, 25.2, 0.42, 5.5], "60 to 80": [13.1, 0.143, 18.1, 0.45, 5.2], "80 to 100": [10.9, 0.093, 9.6, 0.38, 6.0], "100 to 120": [5.7, 0.045, 2.4, 0.25, 4.8], "120 to 140": [4.4, 0.023, 1.0, 0.14, 6.9], "140 to 160": [4.6, 0.02, 0.9, 0.11, 7.8], "160 to 180": [5.0, 0.017, 0.8, 0.11, 10.4], "180 to 200": [7.2, 0.02, 1.3, 0.12, 9.4], "200 to 220": [8.0, 0.021, 1.5, 0.13, 12.1], "220 to 240": [7.0, 0.018, 1.1, 0.12, 12.6], "240 to 260": [5.5, 0.012, 0.6, 0.1, 10.4], "260 to 280": [2.4, 0.007, 0.1, 0.06, 4.5], "280 to 300": [0.9, 0.003, 0.0, 0.04, 1.7]}}, "dielectric_response": {"method": "Perturbation theory in r²SCAN+rVV10 by our DFT code, on one shifted k-point, with the ions' part from the harmonic modes at Γ. One soft mode can dominate that part in a cell, so these are medians over cells 2, 3, 5 and 6.", "known_error": "These weren't checked against measurements, and defect levels in a quenched cell's gap can inflate them. In 99 chalcogenide cells the electronic constant was a median 6% above that of a method in VASP, and the static one 9%. In cells 2, 3, 5 and 6, the program warned that the k-points may be too few for this response.", "electronic_dielectric_constant": 13.9, "static_dielectric_constant": 20.3, "mean_born_charges_e": {"As": 0.52, "Ge": 2.08, "Se": -1.7, "Te": -0.9}}, "run_times": ["r²SCAN+rVV10 relaxation, perturbation theory and Allen–Feldman sums in our DFT code, 2 runs (100 atoms): 921 to 975 s each on 16 vCPUs (AMD EPYC).", "r²SCAN+rVV10 relaxation, perturbation theory with a field and Allen–Feldman sums in our DFT code, 4 runs (100 atoms): 1,009 to 1,135 s each on 16 vCPUs (AMD EPYC)."]}